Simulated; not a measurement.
{"formula": "V3Te2Se2", "space_group": "C2/m", "property": "band gap", "method": {"name": "HSE06, without phonons or spin–orbit coupling", "program": "dft", "known_error": "In our tests on 44 magnetic insulators of 3d metals, HSE06 missed the measured gap, mostly an edge of absorption, by 0.7 eV on average, and was usually too wide."}, "notes": ["Whether the gap is direct is judged in the zone of the magnetic cell, which is twice as large as the crystal's primitive cell and folds its bands.", "Spin–orbit coupling, which is left out, may narrow or close this gap.", "In our tests on 257 tellurides, it took 0.2 eV off the gap in the median, and up to 0.6.", "HSE06 can open a false gap in a magnetic chalcogenide, pnictide or intermetallic compound of V, Cr, Fe, Co or Ni that is really a metal, or make a real gap far too wide: in one of our tests three times the measured one.", "HSE06 with spin–orbit coupling isn't set up here for magnets.", "The remaining notes are on the crystal's structure and ground state.", "r²SCAN can give a metal moments that are too large, or that the real one lacks, and can choose the wrong order.", "r²SCAN's large moments on V made several metals' volumes over 5% too large in our tests."], "caution": "The crystal's structure or ground state is in some doubt; see the notes after the results.", "values": {"band_gap_eV": 0.34, "gap_type": "indirect", "least_direct_gap_eV": 0.65, "band_gap_with_spin_orbit_eV": null}, "structure": {"cell": {"a": 13.805, "b": 3.816, "c": 6.618, "beta": 117.32}, "sites": [["V", "2a", 0, 0, 0], ["V", "4i", 0.2585, 0, 0.2062], ["Te", "4i", 0.3663, 0, 0.6935], ["Se", "4i", 0.1195, 0, 0.7977]], "relaxed_in": "r²SCAN", "starting_structure": "a calculated one from the Alexandria database"}, "ground_state": {"method": "r²SCAN", "program": "dft", "energy_above_hull_meV_per_atom": 13, "band_gap_eV": 0.0, "band_gap_with_spin_orbit_eV": 0.0, "magnetic_order": "antiferromagnetic"}, "notes_on_the_results": {"notes": ["The remaining notes are on the crystal's structure and ground state.", "In its magnetic order, a distortion strains the crystal by up to 1.1% and shifts atoms by up to 0.04 Å, which is averaged out in the structure that is given.", "The ground state's bands, in r²SCAN, touch or overlap only slightly, and that functional can close a real gap."]}, "run_times": {"this_property": ["HSE06 single point with band energies, 3 runs (14 atoms, 4×4×4 k-mesh, spin-polarised): from 58 s to 81 s (both of those: bands at 5 k-points) on 32 vCPUs (AMD EPYC), summing to 3.4 min.", "PBEsol+U single point, 6 runs (14 atoms, 8 k-points, spin-polarised): 9 to 13 s each on 4 vCPUs (AMD EPYC), summing to 67 s.", "PBEsol+U search for the lowest filling of the orbitals (14 atoms, 8 k-points, spin-polarised, light settings): 84 s on 4 vCPUs (AMD EPYC).", "Together these used 2.0 vCPU-hours."]}}